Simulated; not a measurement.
{"formula": "Cu2InGaSe4", "space_group": "I-4", "property": "quasiparticle band gap", "method": {"name": "G₀W₀ from r²SCAN with the DFT code's correction for the incomplete basis, without phonons or spin–orbit coupling, but for the values that name the coupling", "program": "The DFT code, with the basis correction from", "known_error": "In our tests on 40 compounds of Cu, G₀W₀ from r²SCAN with the basis correction and the self-energy's diagonal alone missed 26 measured band gaps by 0.3 eV on average (by 14% in the median) and by 0.8 at worst, and was too wide in 6 and too narrow in 20. It lay from 0.19 eV below to 0.78 eV above the 14 measured optical gaps, which excitons can lower, and differed from them by 7% in the median. Spin–orbit coupling was included in those tests."}, "notes": ["For the gap with spin–orbit coupling, each band edge is moved as the coupling moves it in r²SCAN."], "values": {"band_gap_eV": 0.92, "gap_type": "direct", "valence_top_at": "Γ", "conduction_bottom_at": "Γ", "least_direct_gap_eV": 0.92, "numerical_error_eV": 0.25, "quasiparticle_weight_at_valence_top": 0.66, "quasiparticle_weight_at_conduction_bottom": 0.73, "gap_between_the_same_states_in_r²SCAN_eV": 0.31, "gap_between_the_same_states_with_bare_exchange_eV": 8.6, "band_gap_with_spin_orbit_eV": 0.89, "least_direct_gap_with_spin_orbit_eV": 0.89}, "structure": {"cell": {"a": 5.702, "c": 11.402}, "sites": [["Cu", "2a", 0, 0, 0], ["Cu", "2c", 0, 0.5, 0.25], ["In", "2b", 0, 0, 0.5], ["Ga", "2d", 0, 0.5, 0.75], ["Se", "8g", 0.2337, 0.2356, 0.1309]], "relaxed_in": "r²SCAN", "starting_structure": "a calculated one from the Materials Project"}, "ground_state": {"method": "r²SCAN", "program": "dft", "energy_above_hull_meV_per_atom": 4, "band_gap_eV": 0.31, "magnetic_order": "none"}, "notes_on_the_results": {"notes": ["On 75 k-points, with the screening and the empty bands cut off at 100 eV, G₀W₀'s gap is an unconverged 0.51 eV between the final edge states. Extrapolating the mesh, from 32 and 75 points, changes that by +0.05 eV. The DFT code's own correction for the incomplete basis, taken from two further runs on that finer mesh, one without it and one with it and with the program's own choice of bands and screening cutoff, changes it by +0.36 eV. The numerical error is about ±0.25 eV, mostly from the basis. The basis's share of that error isn't measured for this crystal, but is taken as 40% of the correction, and at least 0.25 eV.", "The compact d levels of Cu converge very slowly with the basis in GW, so where they form a band edge, the gap rests on the DFT code's correction for that basis, and may be off by a few tenths of an eV.", "With the coupling, r²SCAN's least direct gap is 0.27 eV. Its bands are taken not to be inverted, since the states on the gap's two sides don't exchange their weights on the elements.", "As is usual, this G₀W₀ takes only the self-energy's diagonal, and linearises the quasiparticle equation. The weights Z are from the runs without the basis correction.", "The DFT code gives the quasiparticle levels and their correction for the basis, and our own scripts extrapolate them in k-points and interpolate them onto a denser mesh of k-points."]}, "run_times": {"this_property": ["G₀W₀@r²SCAN quasiparticle energies with their ground state (8 atoms, 32 k-points, 485 bands, 100 eV screening cutoff): 43 s on 4 vCPUs (AMD EPYC).", "G₀W₀@r²SCAN quasiparticle energies with their ground state (8 atoms, 75 k-points, 485 bands, 100 eV screening cutoff): 38 s on 16 vCPUs (AMD EPYC).", "r²SCAN single point with band energies, 2 runs (8 atoms): 10 s (75 k-points, bands at 8 k-points) and 13 s (128 k-points, bands at 12 k-points) on 4 vCPUs (AMD EPYC).", "G₀W₀@r²SCAN quasiparticle energies without the basis correction, with their ground state (8 atoms, 75 k-points, 485 bands, 100 eV screening cutoff): 2.0 min on 4 vCPUs (Intel Xeon).", "G₀W₀@r²SCAN quasiparticle energies with the basis correction, with their ground state (8 atoms, 75 k-points, 319 bands, 100 eV screening cutoff): 2.5 min on 4 vCPUs (Intel Xeon).", "r²SCAN+SOC single point with band energies, 2 runs (8 atoms, 75 k-points): 20 s (with a search for the band edges over many further k-points) and 23 s (bands at 8 k-points) on 16 vCPUs.", "Together these used 44 vCPU-minutes."]}}